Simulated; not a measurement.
{"formula": "BaZr2O5", "space_group": "C2/m", "property": "band gap under pressure", "method": {"name": "r²SCAN, from cells of slightly less and more volume with the shape and atoms relaxed, at 0 K", "program": "dft", "known_error": "In our tests of r²SCAN on nine mostly stiff crystals without moments, the gap's dE/d ln V was on average 1.0 eV from the measured one and its dE/dP 7 meV per GPa, though a soft crystal's error per GPa can be many times that."}, "notes": ["The remaining notes are on the crystal's structure and ground state.", "The gap in r²SCAN is typically 20 to 30% too narrow, by our tests."], "structure": {"cell": {"a": 18.38, "b": 4.127, "c": 9.874, "beta": 102.17}, "sites": [["Ba", "2a", 0, 0, 0], ["Ba", "4i", 0.1494, 0, 0.5028], ["Zr", "4i", 0.2924, 0, 0.1292], ["Zr", "4i", 0.3421, 0, 0.8159], ["Zr", "4i", 0.4624, 0, 0.2915], ["O", "2d", 0, 0.5, 0.5], ["O", "4i", 0.0379, 0, 0.7231], ["O", "4i", 0.1765, 0, 0.1629], ["O", "4i", 0.2377, 0, 0.8991], ["O", "4i", 0.2983, 0, 0.6196], ["O", "4i", 0.35, 0, 0.3198], ["O", "4i", 0.3873, 0, 0.0617], ["O", "4i", 0.4497, 0, 0.8111]], "relaxed_in": "r²SCAN", "starting_structure": "a guess, made by putting other elements into another crystal's structure, and relaxing or resizing it with learned potentials"}, "values": {"gap_slope_with_pressure_meV_per_GPa": -15.1, "gap_slope_with_log_volume_eV": 1.83, "least_direct_gap_slope_with_log_volume_eV": 2.45, "hydrostatic_bulk_modulus_GPa": 121}, "ground_state": {"method": "r²SCAN", "program": "dft", "energy_above_hull_meV_per_atom": 88, "band_gap_eV": 3.68, "magnetic_order": "none"}, "notes_on_the_results": {"notes": ["With 2% less and more volume (steps of 0.02 in ln V), and the shape and atoms relaxed, the pressure changes by +2.53 and −2.31 GPa, which is a bulk modulus of 121 GPa. Each 1% of volume changes a by 0.33%, b by 0.14% and c by 0.49%, and the angles too.", "The r²SCAN gap changes by −34 meV when squeezed and by +40 meV when stretched, so dE/d ln V is 1.83 eV and dE/dP is −15.1 meV per GPa.", "The least direct gap changes by −47 meV when squeezed and by +51 meV when stretched, so its dE/d ln V is 2.45 eV and its dE/dP is −20.2 meV per GPa."]}, "run_times": {"this_property": ["r²SCAN relaxation in a fixed cell, 9 runs (24 atoms, 120 k-points): from 22 s (4 steps) to 45 s (7 steps) on 16 vCPUs (AMD EPYC), summing to 5.0 min.", "r²SCAN single point with band energies, 3 runs (24 atoms, 24 k-points, bands at 38 k-points): 10 to 15 s each on 16 vCPUs (AMD EPYC), summing to 36 s.", "Together these used 90 vCPU-minutes."]}}